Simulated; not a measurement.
{"formula": "CaPdAs", "space_group": "Pnma", "property": "point defect", "of": {"defect": "Ca vacancy", "site": ["Ca", "8d", 0.2487, 0.0205, 0.4385]}, "method": {"name": "r²SCAN supercell at one k-point, searched from several starting structures in PBEsol, corrected for its size, and set against HSE06's band edges", "program": "VASP 6.6.1, with our DFT code for the band edges and the permittivity, and pydefect 0.10.1 for the correction"}, "notes": ["This method has missed carriers that trap themselves on low-spin Co in its oxides, so it may miss one on Pd here, and a level near a band edge may in truth be deeper."], "caution": "Some of these results are doubtful; see the notes after them.", "values": {"stable_charges": null, "transition_levels": null, "formation_energy_with_fermi_level_at_valence_band_top_eV": null, "formation_energy_with_fermi_level_in_mid_gap_eV": null}, "structure": {"cell": {"a": 7.166, "b": 8.644, "c": 16.674}, "sites": [["Ca", "8d", 0.234, 0.0082, 0.1882], ["Ca", "8d", 0.2487, 0.0205, 0.4385], ["Pd", "4c", 0.3917, 0.25, 0.3079], ["Pd", "4c", 0.3948, 0.25, 0.8328], ["Pd", "4c", 0.4055, 0.25, 0.039], ["Pd", "4c", 0.4836, 0.25, 0.5704], ["As", "4c", 0.0502, 0.25, 0.3223], ["As", "4c", 0.0714, 0.25, 0.7905], ["As", "4c", 0.0763, 0.25, 0.0706], ["As", "4c", 0.1409, 0.25, 0.5664]], "relaxed_in": "r²SCAN", "starting_structure": "a calculated one from the Materials Project"}, "ground_state": {"method": "r²SCAN", "program": "our DFT code", "energy_above_hull_meV_per_atom": 0, "magnetic_order": "none"}, "notes_on_the_results": {"notes": ["Charges from +2 to −2 were calculated, in a supercell of 96 atoms whose images lie 11.2 Å apart. There, at one mean-value k-point, away from Γ, VASP relaxed twelve defect structures with PBEsol, and then, with r²SCAN, the best at each charge that the defect held. A relaxation stops, often at its first step in the second functional, once it is predicted to gain under 4 meV more in the first or 8 meV in the second, and that gain is counted. One that runs out of steps may have up to 50 meV left. The size correction (after Kumagai and Oba) uses a static permittivity taken as 21 to 43 by axis. In our DFT code's perturbation theory with r²SCAN a polar vibration is too near zero in frequency to fix the permittivity, and that vibration is taken as real and very soft. That functional gives this crystal a direct gap of only 0.39 eV, so the permittivity is a rough one, from a coarse k-mesh that avoids the points of high symmetry. Of two sites it is on the one that is lowest at a charge of 0, by 0.36 eV in PBEsol. Its other charges were started only there, and on another site its levels may differ.", "The band edges are HSE06's, by our DFT code, 0.5 eV apart. Aligned by the mean electrostatic potential, HSE06's valence-band top lies 0.16 eV below r²SCAN's, and its conduction-band bottom 0.04 eV above r²SCAN's, whose gap is 0.25 eV with the supercell's settings. Unless it is said below, a deep level stays put while those edges move, so its depth changes by that edge's shift.", "The defect's levels aren't settled, since the perfect crystal itself gains by the distortion that the defect sets off.", "What follows is what came out all the same, and none of it is settled. Started from the distortion around one of the defect's states, the perfect supercell falls by 0.23 eV in PBEsol, and each state's energy may hold a gain of that kind. As the Fermi level rises through the gap, the defect's charge goes from 0 to −1, then −2. (0/−1) isn't settled: at a charge of −1, its hole might trap itself in so polar a crystal, and no distortion that would trap it was calculated. The charge of 0 may not be stable at all, since the state at a charge of −1 may lie lower. (−1/−2) isn't settled: at a charge of −1, its hole might trap itself in so polar a crystal, and no distortion that would trap it was calculated. At a charge of 0 the hole has a wide orbital made of the band's own states, so that hole's energy is counted from the valence-band top, and moves with it from r²SCAN to HSE06.", "At a charge of 0, its 6 nearest As (at first 3.01 to 3.64 Å away) move by up to 0.1 Å outwards and 0.3 Å inwards, and its 6 nearest Pd (at first 3.03 to 3.41 Å away) move by up to 0.1 Å outwards and 0.1 Å inwards. At a charge of −2, its 6 nearest As (at first 3.01 to 3.64 Å away) move by up to 0.1 Å outwards and 0.3 Å inwards, and its 6 nearest Pd (at first 3.03 to 3.41 Å away) move by up to 0.1 Å outwards and 0.1 Å inwards.", "Formation energy, not settled: 1.85 eV with the Fermi level in mid-gap (2.27 eV at the valence-band top and 1.39 eV at the conduction-band bottom), under the conditions of growth that favour the defect most, with a chemical potential, counted from the element at 0 K, of −2.02 eV for Ca, in equilibrium with solid Ca₅Pd₆As₆ (structure by analogy). Under the conditions that favour it least, it costs 0.63 eV more.", "These further numbers aren't settled. A state at a charge of −1 isn't counted, since a carrier might trap itself more deeply. If it is counted, then by r²SCAN's own states, at 0, −1 and −2, (−1/−2) lies 0.10 eV above the valence-band top. A carrier in a wide orbital is counted from its band edge there, and moves with it from r²SCAN to HSE06. The energy of so spread a hole depends on the cell. At its one k-point, the perfect crystal's highest filled level lies 0.10 eV below the valence-band top.", "Another form of this crystal is 4 meV per atom lower, so this one may be unstable to a distortion that this supercell can't hold.", "The remaining notes are on the crystal's structure and ground state.", "In r²SCAN, a gap as narrow as this crystal's is often half the real one, or less."], "on_the_method": {"known_error": "This sort of defect wasn't checked systematically, but donors' levels deeper than 0.1 eV were 0.4 eV from measured ones on average, and anion vacancies' 0.6 eV; formation energies were 0.5 eV off for Schottky and Frenkel pairs, nearly all in halides, and a like calculation of neutral oxygen vacancies was 0.8 eV off."}}, "run_times": {"this_property": ["Our DFT code, r²SCAN single point (48 atoms, 12 k-points): 41 s on 4 vCPUs (AMD EPYC).", "Our DFT code, HSE06 single point with band energies, 3 runs (48 atoms, 6 k-points): from 8.9 min (bands at 4 k-points) to 20 min (bands at 15 k-points) on 32 vCPUs (AMD EPYC), summing to 46 min.", "Our DFT code, r²SCAN single point with band energies (48 atoms, 24 k-points, bands at 4 k-points): 21 s on 16 vCPUs (AMD EPYC).", "Our DFT code, r²SCAN DFPT permittivity and Born charges with their ground state (48 atoms, 8 k-points): 30 min on 16 vCPUs (AMD EPYC).", "Our DFT code, r²SCAN DFPT Γ-point phonons with their ground state (48 atoms, 8 k-points): 8.1 h on 16 vCPUs (AMD EPYC).", "pydefect, finite-size charge corrections, 11 runs: 3 to 4 s each on 4 vCPUs (AMD EPYC), summing to 36 s.", "Its runs, timed or not, include those on the perfect crystal, and any on an element, but not those behind its hull of competing phases."]}}